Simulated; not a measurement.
{"formula": "N2H9InP2O8", "space_group": "Fdd2", "property": "effective masses", "method": {"name": "r²SCAN without spin–orbit coupling or phonons, as the bare bands' conductivity masses, averaged over each edge's carriers at 300 K", "program": "The DFT code and BoltzTraP2 26.3.1", "known_error": "We have no test on bands as narrow as its holes', whose masses depend strongly on the functional, and whose real carriers often hop as small polarons, while in our tests the electrons' masses of 12 semiconductors were 8% off HSE06's."}, "notes": ["A carrier's mass is the harmonic mean over directions.", "The distance to the next band is the least at one k-point, among the states within 0.1 eV of the edge.", "Values are capped at 50 mₑ. A heavier mass is only rough, and the interpolation's noise can make it far too light.", "The remaining notes are on the crystal's structure and ground state.", "The gap in r²SCAN is typically 20 to 30% too narrow, by our tests."], "structure": {"cell": {"a": 9.055, "b": 17.661, "c": 9.842}, "sites": [["N", "16b", 0.0759, 0.101, 0], ["H", "8a", 0, 0, 0.7196], ["H", "16b", 0.0232, 0.3742, 0.5242], ["H", "16b", 0.0739, 0.0763, 0.905], ["H", "16b", 0.1606, 0.1395, -0.0059], ["H", "16b", 0.1474, 0.3107, 0.3232], ["In", "8a", 0, 0, 0.3567], ["P", "16b", 0.0339, 0.2988, 0.8758], ["O", "16b", 0.019, 0.1218, 0.3393], ["O", "16b", 0.0775, 0.2521, 0.751], ["O", "16b", 0.0807, 0.0537, 0.7248], ["O", "16b", 0.0905, 0.247, 0.4444]], "relaxed_in": "r²SCAN", "starting_structure": "a measured one from the Crystallography Open Database"}, "values": {"electron_mass_mₑ": 0.47, "electron_masses_by_direction_mₑ": {"along c": 0.43, "along a": 0.48, "along b": 0.5}, "electron_density_of_states_mass_mₑ": 0.46, "effective_density_of_conduction_states_at_300_K_per_cm3": 7.9e+18, "conduction_bottom_at": "Γ", "distance_to_the_next_conduction_band_eV": 1.34, "hole_mass_mₑ": 11, "hole_masses_by_direction_mₑ": {"along a": 7.5, "along c": 7.8, "along b": "over 50"}, "hole_density_of_states_mass_mₑ": 16, "effective_density_of_valence_states_at_300_K_per_cm3": 1.6e+21, "valence_top_at": "Γ", "distance_to_the_next_valence_band_eV": 0.0}, "ground_state": {"method": "r²SCAN", "program": "dft", "energy_above_hull_meV_per_atom": 0, "magnetic_order": "none"}, "notes_on_the_results": {"notes": ["Holes, whose edge lies at Γ: 7.50 mₑ along a, 7.76 along c and 130 along b, with a harmonic mean of 11.1. Their density-of-states mass, with all bands and valleys, is 15.9 mₑ. At the edge's own wavevector, the next band lies 0.04 eV lower. Among the states within 0.1 eV of the edge, that vertical distance falls to zero."]}, "run_times": {"this_property": ["r²SCAN single point with band energies, 6 runs (44 atoms, 32 k-points): from 14 s (bands at 25 k-points) to 1.8 min (bands at 320 k-points) on 16 vCPUs (AMD EPYC), summing to 5.0 min.", "BoltzTraP2, band interpolation and Boltzmann transport (44 atoms, 9 bands, 393 irreducible k-points): 15 s on 4 vCPUs (AMD EPYC).", "Together these used 80 vCPU-minutes."]}}